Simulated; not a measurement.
{"formula": "C16H8F4N2S2", "space_group": "P2_1/c", "property": "point defect", "of": {"defect": "O on F's site", "site": ["F", "4e", 0.1747, 0.0522, 0.1117]}, "method": {"name": "HSE06 supercell at one k-point, with the atoms held where r²SCAN+rVV10 left them after a search in PBEsol, and corrected for its size", "program": "VASP 6.6.1, with our DFT code for the band gap and the permittivities, and pydefect 0.10.1 for the correction"}, "notes": ["The remaining notes are on the crystal's structure and ground state.", "In a crystal of molecules, the gap in r²SCAN+rVV10 was typically 35 to 45% narrower than by G₀W₀ in our tests."], "caution": "Some of these results are doubtful; see the notes after them.", "structure": {"cell": {"a": 5.6, "b": 7.469, "c": 16.938, "beta": 92.32}, "sites": [["C", "4e", 0.0177, 0.0283, 0.3448], ["C", "4e", 0.0308, 0.0474, 0.7287], ["C", "4e", 0.1619, 0.6306, 0.1224], ["C", "4e", 0.2504, 0.0145, 0.7674], ["C", "4e", 0.3259, 0.6333, 0.5126], ["C", "4e", 0.3352, 0.0234, 0.057], ["C", "4e", 0.4118, 0.5953, 0.2305], ["C", "4e", 0.495, 0.6538, 0.4552], ["H", "4e", 0.1026, 0.6293, 0.7442], ["H", "4e", 0.1883, 0.01, 0.3761], ["H", "4e", 0.2959, 0.0734, 0.8245], ["H", "4e", 0.4173, 0.1289, 0.2407], ["N", "4e", 0.3707, 0.6665, 0.1586], ["S", "4e", 0.1014, 0.7069, 0.0242], ["F", "4e", 0.1747, 0.0522, 0.1117], ["F", "4e", 0.5, 0.6978, 0.9114]], "relaxed_in": "r²SCAN+rVV10", "starting_structure": "a measured one from the Crystallography Open Database"}, "values": {"stable_charges": null, "transition_levels": null}, "ground_state": {"method": "r²SCAN+rVV10", "program": "our DFT code", "energy_above_hull_meV_per_atom": 362, "magnetic_order": "none"}, "notes_on_the_results": {"notes": ["Charges from +1 to −1 were calculated, in a supercell of 128 atoms whose images lie 9.3 Å apart. There, at one mean-value k-point, away from Γ, VASP relaxed ten defect structures with PBEsol, and then, with r²SCAN+rVV10, the best at each charge that the defect held. A relaxation stops, often at its first step in the second functional, once it is predicted to gain under 4 meV more in the first or 8 meV in the second, and that gain is counted. One that runs out of steps may have up to 50 meV left. The size correction (after Kumagai and Oba) uses a static permittivity of 3.2 to 3.7 by axis. Of two sites it is on the one that is lowest at a charge of −1, by 0.09 eV in PBEsol. Its other charges were started only there, and on another site its levels may differ.", "VASP then ran HSE06 on three of the defect's structures and on the perfect cell, with the atoms held. Those are the states that were stable in r²SCAN or might become so, and the hybrid hasn't tested any other charge. The valence-band top is the perfect cell's highest level, moved by r²SCAN's step from its k-point to the true top, and the gap of 3.8 eV is HSE06's by our DFT code.", "Its levels in HSE06 aren't settled, since not every run finished soundly.", "Counting from the valence-band top, the study from r²SCAN+rVV10's energies, in the same gap, has (0/−1) at 1.83 eV.", "These further numbers aren't settled. By HSE06's own states, at 0 and −1, (0/−1) lies 1.82 eV above the valence-band top.", "The remaining notes are on the crystal's structure and ground state.", "Its volume ends 7% smaller than in the measured structure from which it began. The calculation leaves out thermal and zero-point expansion."], "on_the_method": {"known_error": "Only two deep acceptors' levels were checked, which were 0.06 and 0.13 eV deeper than measured."}}, "run_times": {"this_property": ["Our DFT code, r²SCAN single point, 2 runs (64 atoms): 9 s (12 k-points) and 23 s (70 k-points) on 16 vCPUs (Intel Xeon).", "Our DFT code, r²SCAN single point with band energies, 4 runs (64 atoms): from 18 s (30 k-points, bands at 4 k-points) to 41 s (12 k-points, bands at 57 k-points) on 16 vCPUs (Intel Xeon), summing to 1.8 min.", "Our DFT code, HSE06 single point with band energies (64 atoms, 8 k-points, bands at 2 k-points): 2.0 min on 32 vCPUs (Intel Xeon).", "Our DFT code, r²SCAN DFPT Γ-point phonons, permittivity and Born charges with their ground state (64 atoms, 12 k-points, further k-points of its own for the field's response): 4.2 min on 16 vCPUs (Intel Xeon).", "pydefect, finite-size charge corrections, 10 runs: 3 to 5 s each on 4 vCPUs, summing to 40 s.", "Its runs, timed or not, include those on the perfect crystal, and the semilocal search for the defect's structures."]}}